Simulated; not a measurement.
{"formula": "Y3ScAl8", "space_group": "R3m", "property": "surface energy and work function", "of": {"face": "(1 0 -1 1)", "terminations": ["Al, with Y at 0.88 Å, 3 Al at 1.17 Å, Y at 1.47 Å, Al at 2.34 Å and Sc at 3.23 Å beneath it as cut", "Y, with 3 Al at 0.29 Å and Sc at 0.58 Å beneath it as cut"]}, "method": {"name": "r²SCAN on a slab", "program": "dft", "known_error": "In our r²SCAN tests, work functions were 0.2 eV too low on average and up to 0.7 (37 faces of 16 crystals), and five elements' mean surface energies within 21% of measurement; compounds' are untested."}, "notes": ["The surface stress is rough: in our test on one face of a metal, it went from 0.8 to 1.9 N/m with the mesh and the thickness.", "The cut breaks 21.9 Y–Al (3.22 to 3.28 Å), 13.9 Al–Al (2.73 to 2.76 Å), 8.0 Sc–Al (3.21 to 3.23 Å), 4.0 Y–Y (3.38 Å) and 2.0 Y–Sc (3.37 Å) bonds per nm², for the two new faces together.", "The slab's two sides differ, so its energy and stress are their means, and any pair of numbers is in the order of the terminations.", "The slab is bare and stoichiometric. A learned potential (PET-OMat) chose its cut and starting positions, from which r²SCAN relaxed it, with its middle held. A reconstruction may have been missed, and no other thickness was tried."], "structure": {"cell": {"a": 5.503, "c": 26.989}, "sites": [["Y", "3a", 0, 0, 0], ["Y", "3a", 0, 0, 0.1257], ["Y", "3a", 0, 0, 0.5018], ["Sc", "3a", 0, 0, 0.6255], ["Al", "3a", 0, 0, 0.3129], ["Al", "3a", 0, 0, 0.8134], ["Al", "9b", 0.1672, 0.8328, 0.3955], ["Al", "9b", 0.1665, 0.8335, 0.8976]], "relaxed_in": "r²SCAN", "starting_structure": "a calculated one from the Alexandria database", "slab": {"atoms": 36, "thickness_A": 14.1, "surface_cell": {"a": 5.5, "b": 9.54, "gamma": 106.8}}}, "values": {"mean_surface_energy_J_per_m2": 1.39, "work_function_eV": [3.65, 3.54], "mean_tensile_surface_stress_averaged_over_directions_N_per_m": 1.5, "outer_atoms_move_out_from_slab_middle_A": [{"Al": -0.31}, {"Y": 0.07}]}, "ground_state": {"method": "r²SCAN", "program": "dft", "energy_above_hull_meV_per_atom": 7, "magnetic_order": "none"}, "notes_on_the_results": {"notes": ["Another cut of this face gives 1.39 J/m², as the mean of its two sides."]}, "run_times": {"this_property": ["The learned potential PET-OMat, first guess at the structure, which DFT may not use (12 atoms): 9 s on 4 vCPUs (AMD EPYC).", "The learned potential PET-OMat, screening and relaxations of candidate slabs, 3 runs (at most 112 atoms): from 75 s (1 face) to 3.8 min (12 faces) on 16 vCPUs, summing to 6.3 min.", "r²SCAN relaxation in a fixed cell, 6 runs (cell with vacuum): from 9 s (24 atoms, 49 k-points, 4 steps) to 2.6 min (72 atoms, 16 k-points, 4 steps) on 16 vCPUs, summing to 6.7 min.", "r²SCAN single point, 10 runs: from 10 s (24 atoms, 100 k-points, cell with vacuum) to 2.0 min (72 atoms, 30 k-points, cell with vacuum) on 16 vCPUs, summing to 6.8 min.", "Together these used 5.3 vCPU-hours.", "These runs were for 6 cuts of its faces together."]}}